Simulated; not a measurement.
{"formula": "PbPtF6", "space_group": "R-3m", "property": "Seebeck coefficient against doping and temperature", "of": {"carriers": "holes"}, "method": {"name": "Boltzmann equation at a constant relaxation time, on r²SCAN's bands with spin–orbit coupling", "program": "The DFT code and BoltzTraP2 26.3.1", "known_error": "In our only tests with gaps over 1 eV in r²SCAN, on three oxides and TiCoSb, whose gaps reach 2.2 eV, it fell short of all 14 measured coefficients, typically by a third."}, "notes": ["BoltzTraP2 interpolated the bands from 140 k-points that symmetry leaves distinct, and misses further points near the edges by about 1 meV.", "Each mass is that of one parabolic band with as many holes and the same conductivity or Seebeck coefficient.", "The values without an axis are for grains of all orientations side by side.", "While one sign of carrier conducts, the coefficient depends on how the relaxation time changes with energy, and not on its length. The second set of values has scattering in proportion to the density of states, which in doped crystals missed measurements by more, nearly always falling short, and sometimes had the wrong sign.", "Doping only moves the Fermi level in the static crystal's bands, which is crude at 10²¹ per cm³. Phonon drag and polarons are left out, and whether the crystal can be so doped or so heated isn't calculated.", "The remaining notes are on the crystal's structure and ground state.", "A real form can lie above another if it is made at high pressure or temperature. DFT can also misrank two forms, as r²SCAN puts rutile above anatase, and hcp Co above bcc.", "In our tests on compounds of Rh, Ir, Pd, Pt or Au with oxygen or a halogen, the gap in r²SCAN was typically 30 to 50% narrower than HSE06's, which may itself be too wide.", "With spin–orbit coupling a gap in r²SCAN is usually too narrow, so it needn't be nearer the real one than the gap without."], "caution": "Some of these results are doubtful; see the notes after them.", "structure": {"cell": {"a": 7.294, "c": 7.094}, "sites": [["Pb", "3a", 0, 0, 0], ["Pt", "3b", 0, 0, 0.5], ["F", "18h", 0.1184, 0.8816, 0.6743]], "relaxed_in": "r²SCAN", "starting_structure": "a calculated one from the Materials Project"}, "values": {"net_doping_per_cm3": [1e+18, 1e+19, 1e+20, 1e+21], "seebeck_coefficient_microvolt_per_K": {"300 K": [750, 552, 354, 157], "600 K": [798, 600, 401, 201], "900 K": [818, 620, 421, 220]}, "seebeck_coefficient_with_scattering_by_density_of_states_microvolt_per_K": {"300 K": [718, 519, 322, 133], "600 K": [775, 576, 378, 178], "900 K": [801, 602, 404, 203]}, "seebeck_coefficient_by_axis_microvolt_per_K": {"a": {"300 K": [740, 541, 343, 147], "600 K": [789, 591, 392, 192], "900 K": [811, 613, 414, 213]}, "c": {"300 K": [756, 558, 359, 162], "600 K": [802, 604, 405, 205], "900 K": [821, 623, 424, 223]}}, "conductivity_over_relaxation_time_1e18_per_ohm_m_s": {"300 K": [0.0072, 0.072, 0.71, 6.5], "600 K": [0.0048, 0.048, 0.48, 4.4], "900 K": [0.0034, 0.034, 0.34, 3.1]}, "conductivity_over_relaxation_time_by_axis_1e18_per_ohm_m_s": {"a": {"300 K": [0.0037, 0.037, 0.37, 3.3], "600 K": [0.0023, 0.023, 0.23, 2.1], "900 K": [0.0016, 0.016, 0.16, 1.4]}, "c": {"300 K": [0.014, 0.14, 1.4, 13], "600 K": [0.0098, 0.098, 0.97, 9.0], "900 K": [0.007, 0.07, 0.7, 6.5]}}, "fermi_level_below_the_valence_band_top_eV": {"300 K": [-0.17, -0.11, -0.05, 0.02], "600 K": [-0.39, -0.27, -0.15, -0.03], "900 K": [-0.63, -0.45, -0.28, -0.09]}, "conductivity_mass_in_electron_masses": {"300 K": [3.9, 3.9, 4.0, 4.3], "600 K": [5.9, 5.9, 5.9, 6.4], "900 K": [8.3, 8.3, 8.4, 9.0]}, "seebeck_mass_in_electron_masses": {"300 K": [7.3, 7.3, 7.2, 6.5], "600 K": [5.3, 5.3, 5.2, 4.8], "900 K": [4.1, 4.1, 4.1, 3.8]}, "highest_power_factor_over_relaxation_time_1e10_W_per_m_K2_s": {"300 K": 17, "600 K": 18, "900 K": 15}, "doping_at_that_power_factor_per_cm3": {"300 K": 7e+20, "600 K": 1e+21, "900 K": 1e+21}, "seebeck_coefficient_at_that_power_factor_microvolt_per_K": {"300 K": 183, "600 K": 201, "900 K": 220}, "gap_of_these_bands_eV": 2.12}, "ground_state": {"method": "r²SCAN", "program": "dft", "energy_above_hull_meV_per_atom": 9, "magnetic_order": "none"}, "notes_on_the_results": {"notes": ["The bands have a gap of 2.12 eV, against a gap of 2.43 eV without spin–orbit coupling.", "Within 0.3 eV of their top, the valence bands have maxima at the zone-boundary point k = (0.5, 0.5, 0) (3 valleys). Here k is in the reciprocal axes of the conventional cell. Valleys with a barrier of under 15 meV between them count as one.", "The highest power factor is sought among the dopings of 10¹⁷ to 10²¹ per cm³ that give the coefficient the carriers' own sign, and leave the Fermi level within 0.5 eV of the gap. At 600 and 900 K it is still rising at one of those limits.", "The remaining notes are on the crystal's structure and ground state.", "The crystal lies 9 meV per atom above another structure of this formula, one from our own calculations in space group R-3."]}, "run_times": {"this_property": ["r²SCAN+SOC single point with band energies, 2 runs (8 atoms, 100 k-points): 8 s (bands at 47 k-points) and 11 s (bands at 130 k-points) on 16 vCPUs (AMD EPYC).", "r²SCAN+SOC single point with band energies (8 atoms, 100 k-points, bands at 3 k-points): 16 s on 4 vCPUs (Intel Xeon).", "BoltzTraP2, band interpolation and Boltzmann transport (8 atoms, 5 bands, 140 irreducible k-points): 5 s on 4 vCPUs (AMD EPYC).", "BoltzTraP2, band interpolation and search for valleys (8 atoms, 5 bands, 140 irreducible k-points): 3 s on 4 vCPUs (AMD EPYC).", "Together these used 6.7 vCPU-minutes."]}}